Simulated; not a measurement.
{"formula": "CuMnSbO6", "space_group": "P4_2nm", "property": "electronic permittivity and Born charges", "method": {"name": "HSE06 perturbation theory, with the ions held, on the structure from r²SCAN+U (U = 1.7 eV on Mn), in its magnetic order and averaged over that order's domains", "program": "dft", "known_error": "In our tests of HSE06 on 15 magnetic insulators, beside four in which it gave no value or didn't finish, the electronic permittivity was typically 6% from the measured one, and no crystal's mean error was much over 10%, except in two compounds of Eu, whose values were 20 and 51% too high."}, "notes": ["The indices and the reflectance, at normal incidence, hold well below the gap and above the vibrations, and the polarisability is by Clausius and Mossotti's relation. A single permittivity is a mean over directions, and the single index and the reflectance follow from the mean electronic permittivity. The principal indices are listed lowest first, and the birefringence is their spread.", "Tensors have x along a and y in the plane of a and b, and a Born tensor is that of the atom at its site's listed position, with a row for each direction of the field. An element's sites are numbered in the structure's order.", "The structure's stability wasn't tested in HSE06.", "The values leave out spin–orbit coupling.", "The remaining notes are on the crystal's structure and ground state.", "r²SCAN binds monovalent Cu in oxides too weakly against divalent Cu and the metal, by about 0.1 eV for each Cu atom in our test against measurement. So it makes Cu₂O unstable against CuO and Cu, though the real one is stable.", "r²SCAN+U can choose the wrong magnetic order, or give one to a crystal that really has none."], "caution": "Some of these results are doubtful; see the notes after them.", "values": {"electronic_permittivity": 7.49, "refractive_index": 2.74, "principal_refractive_indices": [2.671, 2.671, 2.867], "birefringence": 0.196, "reflectance_below_the_gap": 0.216, "electronic_polarisability_Å3_per_formula_unit": 15.0, "electronic_permittivity_tensor": [[7.13, 0, 0], [0, 7.13, 0], [0, 0, 8.22]], "born_charges_e": [{"site": "Cu", "mean": 3.24, "tensor": [[3.13, -0.91, 0], [-0.91, 3.13, 0], [0, 0, 3.48]]}, {"site": "Mn", "mean": 4.94, "tensor": [[4.75, -1.33, 0], [-1.33, 4.75, 0], [0, 0, 5.31]]}, {"site": "Sb", "mean": 5.72, "tensor": [[5.7, -1.22, 0], [-1.22, 5.7, 0], [0, 0, 5.77]]}, {"site": "O1", "mean": -2.32, "tensor": [[-2.1, -1.0, 0.32], [-1.0, -2.1, 0.32], [0.3, 0.3, -2.78]]}, {"site": "O2", "mean": -2.3, "tensor": [[-2.2, -1.09, -0.42], [-1.09, -2.2, -0.42], [-0.41, -0.41, -2.51]]}, {"site": "O3", "mean": -2.33, "tensor": [[-2.49, -1.38, -0.02], [-1.38, -2.49, -0.02], [0.1, 0.1, -1.99]]}]}, "structure": {"cell": {"a": 4.517, "c": 8.99}, "sites": [["Cu", "2a", 0, 0, 0], ["Mn", "2a", 0, 0, 0.3321], ["Sb", "2a", 0, 0, 0.6675], ["O", "4c", 0.1892, 0.1892, 0.1715], ["O", "4c", 0.1921, 0.1921, 0.4951], ["O", "4c", 0.2012, 0.2012, 0.8336]], "relaxed_in": "r²SCAN+U (U = 1.7 eV on Mn)", "starting_structure": "a calculated one from the Alexandria database"}, "ground_state": {"method": "r²SCAN+U", "program": "dft", "energy_above_hull_meV_per_atom": 22, "magnetic_order": "antiferromagnetic"}, "notes_on_the_results": {"notes": ["Where the gap without exact exchange is narrow or closed, as it is here, HSE06's electronic permittivity can be far off.", "The remaining notes are on the crystal's structure and ground state.", "In its magnetic order, a distortion shifts atoms by up to 0.02 Å, which is averaged out in the structure that is given.", "The crystal has moments on Cu, which has no U, and in our tests on such compounds the gap in r²SCAN+U was typically a third of HSE06's."]}, "run_times": {"this_property": ["HSE06 single point (36 atoms, 24 k-points, spin-polarised): 2.1 min on 16 vCPUs (Intel Xeon).", "HSE06 DFPT permittivity and Born charges with their ground state (36 atoms, 24 k-points, further k-points of its own for the field's response, spin-polarised): 9.4 min on 32 vCPUs (AMD EPYC).", "Together these used 5.6 vCPU-hours."]}}